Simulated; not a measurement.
{"formula": "Cu2SiS3", "space_group": "Cmc2_1", "property": "Pockels effect", "method": {"name": "r²SCAN perturbation theory for χ⁽²⁾, the Raman tensors, the Born charges and the vibrations at Γ, in a clamped cell at 0 K and at low optical frequency", "program": "The DFT code for χ⁽²⁾, the Raman tensors and the refractive indices, 0.2.0 for the vibrations, the Born charges and the clamped permittivity, and 0.2.0 for the crystal's structure, with our own scripts for combining those by Veithen, Gonze and Ghosez's formula", "known_error": "In our tests on ten bulk crystals with gaps over 1.5 eV in r²SCAN, a main entry was typically 16% from the measured one and 0.6 to 1.3 times it, but three or four times off against films of AlN and GaN, and other entries were rougher."}, "notes": ["r is in Voigt's notation, with x, y and z along a, b and c. Symmetry gives the entries that aren't listed, and all change sign in the inverted crystal.", "Each largest value is over all polarisations of the light and directions of the field. The field's sense, which isn't given, is the one that makes r positive, and its parts' signs follow that.", "A field E changes the refractive index n by −n³rE/2.", "Where copper's 3d shell is filled, it lies too high in r²SCAN, which tends to make the gap far too narrow, so the electrons' response may be several times too large.", "The remaining notes are on the crystal's structure and ground state.", "r²SCAN puts Cu's and Ag's filled d levels too high, so such a compound's gap is typically 0.6 to 1.1 eV too narrow, and can close."], "structure": {"cell": {"a": 10.91, "b": 6.352, "c": 6.043}, "sites": [["Cu", "8b", 0.1614, 0.1637, 0], ["Si", "4a", 0, 0.3309, 0.4711], ["S", "4a", 0, 0.3449, 0.8428], ["S", "8b", 0.1616, 0.1771, 0.3749]], "relaxed_in": "r²SCAN", "starting_structure": "a calculated one from the Materials Project"}, "values": {"largest_r_pm_per_V": 1.26, "largest_n3r_pm_per_V": 28.7, "largest_n3r_over_the_permittivity_along_the_field_pm_per_V": 3.16, "of_the_largest_r": {"light_polarised": "at θ = 43° from z and φ = 0° from x", "field": "at θ = 83° from z and φ = 180° from x", "electrons_part_pm_per_V": 0.5, "ions_part_pm_per_V": 0.76, "clamped_permittivity_along_the_field": 9.1, "vibrations_that_give_most": [{"frequency_cm-1": 284, "part_pm_per_V": 0.33, "kinetic_energy": "84% on S"}, {"frequency_cm-1": 163, "part_pm_per_V": 0.27, "kinetic_energy": "54% on Cu, 33% on S and 13% on Si"}, {"frequency_cm-1": 552, "part_pm_per_V": 0.14, "kinetic_energy": "60% on Si and 40% on S"}]}, "r_pm_per_V": {"r51": 1.26, "r33": -0.87, "r13": 0.68, "r42": 0.67, "r23": 0.07}, "electrons_parts_pm_per_V": {"r51": 0.54, "r33": 0.04, "r13": 0.59, "r42": 0.04, "r23": 0.05}, "ions_parts_pm_per_V": {"r51": 0.72, "r33": -0.91, "r13": 0.1, "r42": 0.63, "r23": 0.02}, "refractive_indices_for_light_polarised": {"along a": 2.776, "along b": 2.737, "along c": 2.88}}, "ground_state": {"method": "r²SCAN", "program": "dft", "energy_above_hull_meV_per_atom": 8, "magnetic_order": "none"}, "notes_on_the_results": {"notes": ["The electrons' response keeps r²SCAN's own gap, which is about 1.8 eV on its k-mesh, though a mesh can miss the band edges. The cell is clamped, as above its acoustic resonances, so the part that a piezoelectric strain adds is left out.", "The product n³r is largest for about the same light and field as r.", "The ratio of n³r to the clamped permittivity along the field is largest for about the same light and field as r.", "The structure was relaxed with older ones. The vibrations and the Born charges have the older ones too."]}, "run_times": {"this_property": ["r²SCAN DFPT Γ-point phonons, permittivity and Born charges with their ground state (12 atoms, 72 k-points, 288-point k-mesh for the field's response in a reduced basis): 12 min on 16 vCPUs (AMD EPYC).", "r²SCAN DFPT Raman tensors and χ⁽²⁾ with their ground state (12 atoms, 4×4×4 k-mesh, further k-points of its own for the field's response): 5.3 min on 16 vCPUs (Intel Xeon).", "Together these used 4.6 vCPU-hours."]}}